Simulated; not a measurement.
{"formula": "Nb14WPd", "space_group": "Cmmm", "property": "optical response and colour of a metal", "method": {"name": "r²SCAN", "program": "dft", "known_error": "In our tests on 21 metals, its reflectance near 633 nm missed the measured one by 4 percentage points in the median, but by 19 to 28 in copper, TiN and AuAl₂, and in an earlier test by 38 in VN."}, "notes": ["The spectrum is that of independent particles, without local fields or spin–orbit coupling. The free electrons' damping isn't calculated, but taken as 0.1 eV. The transitions between bands are smeared by 0.1 eV, and their lifetimes, which would smooth peaks and dips, are left out.", "A reflectance is a flat surface's at normal incidence, and the colour is that of its mirror reflection in daylight. They and ε are means over polarisations. The film is free-standing and has that mean ε, and the sunlight is AM1.5G. The sphere is far smaller than the wavelength, and a value for a range is a mean over photon energy.", "The lowest plasmon is taken as the first energy at which ε₁ rises through zero with an ε₂ under 2, or under 5 if that zero is sharp. The strongest peak of energy loss can lie far higher. Over 8 eV ε₁ often grazes zero, so the plasmon can be many eV wide, and another zero could have counted. Its energy hasn't been tested against measurement."], "values": {"unscreened_plasma_energy_of_free_electrons_eV": 5.66, "least_unscreened_plasma_energy_over_polarisations_eV": 5.06, "polarisation_of_plasmon_and_onset": "along a", "lowest_plasmon_eV": 11.18, "interband_onset_eV": null, "reflectance_percent": {"450 nm": 56, "550 nm": 62, "633 nm": 65, "650 nm": 65}, "permittivity_at_633_nm": {"ε1": -9.2, "ε2": 25}, "interband_ε2": {"0.5 eV": 126, "0.75 eV": 73, "1 eV": 49, "1.25 eV": 35, "1.5 eV": 28, "2 eV": 25, "3 eV": 19, "5 eV": 17}, "plasmonic_quality_−ε1/ε2_at_633_nm": 0.36, "colour_CIELAB": {"L*": 83, "a*": 1, "b*": 5, "C*": 5}, "sunlight_absorbed_by_an_opaque_piece_percent": 30, "daylight_through_a_10_nm_film_percent": 19, "width_of_hyperbolic_range_eV": 0.0, "absorption_of_a_small_sphere_in_water_um2_per_um3": {"400 to 700 nm": 12, "700 to 1350 nm": 3.4}, "mean_interband_ε2_from_800_to_2500_nm": 56}, "structure": {"cell": {"a": 6.558, "b": 9.406, "c": 9.14}, "sites": [["Nb", "2a", 0, 0, 0], ["Nb", "2b", 0.5, 0, 0], ["Nb", "4e", 0.25, 0.25, 0], ["Nb", "4f", 0.25, 0.25, 0.5], ["Nb", "8n", 0, 0.2492, 0.2532], ["Nb", "8o", 0.2564, 0, 0.2537], ["W", "2c", 0.5, 0, 0.5], ["Pd", "2d", 0, 0, 0.5]], "relaxed_in": "r²SCAN", "starting_structure": "a calculated one from the Alexandria database"}, "ground_state": {"method": "r²SCAN", "program": "dft", "energy_above_hull_meV_per_atom": 21, "magnetic_order": "none"}, "notes_on_the_results": {"notes": ["The free electrons' plasma energy is 5.66 eV (6.5 along a, 5.3 along b and 5.1 along c). The plasmon is given for light polarised along a, where the crystal conducts best. That polarisation's ε₁ first rises through zero at 4.26 eV, but with an ε₂ of 16 that is too damped to count as a plasmon. The lowest zero that is sharp, or has little loss, is the plasmon at 11.18 eV.", "Up to 8 eV, the mean ε₂ of the transitions between bands has a local peak of 21 at 4.7 eV. For light polarised along a, the ε₂ of the transitions between bands is already over 1 at 0.3 eV, the lowest energy that is looked at, so no onset is given. A clear window, in which it stays under 1 just above the plasmon, is looked for only where the plasmon lies under 5 eV.", "At 633 nm, depending on the polarisation, it reflects 66% along a, 63% along b and 66% along c, a contrast of 4 points by the unrounded values.", "The absorption of a small sphere of it in water has no strong, clear peak between 0.5 and 5 eV, but rises to 28 μm² per μm³ by 5 eV. The sphere's plasmon needs ε₁ near −3.5 and a small ε₂.", "From 3.86 eV to 4.26 eV, ε₁ is negative for one polarisation and positive for another, and that is the widest of several such stretches. But to count as hyperbolic it has to be larger in size than ε₂ in both, and no such range is 0.05 eV wide. Within that stretch it comes nearest at 4.10 eV, where ε is −0.65 + 16i along a, 0.69 + 16i along b and −0.69 + 15i along c."]}, "run_times": {"this_property": ["r²SCAN single point with independent-particle optics (16 atoms, 240 k-points, 120-point k-mesh for the optics, 274 bands, k·p interpolation between the k-points): 86 s on 16 vCPUs (AMD EPYC)."]}}